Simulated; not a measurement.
{"molecule": "CrCl", "what": "The cross section and rate for the ionisation of chromium monochloride by electrons, with its polarisability, in the gas", "formula": "ClCr", "about": "Each species is calculated as one molecule in vacuum, in its lowest form found. Molecules are chosen to fill series, and some have never been made.", "series": ["The ions of MCl, in the gas", "The ions of CrX, in the gas", "The ions of CrOₙCl, in the gas", "The ions of CrClₙ, in the gas"], "method": {"structure": "The lowest form found of the neutral, a sextet, from starts that the learned potential OrbMol-v2 proposed. It was relaxed in ωB97X-D3(BJ), in PySCF.", "cross_section": "The binary-encounter-Bethe (BEB) model of Kim and Rudd (Phys. Rev. A 50, 3954), a formula with no fitted constant, on the binding and kinetic energies of Hartree–Fock orbitals from PySCF 2.15.1. Those are in def2-TZVP. The level with the largest share (55%) of the orbital that ωB97X-D3(BJ)'s ion lacks is moved to ωB97M-V's vertical ionisation energy, as is any that lies above that, and the others keep Hartree–Fock's energies, which are often too deep. The rates depend strongly on those levels, so they're rougher than the peak. It's the total over all the ions that a collision gives, but leaves out excitation followed by autoionisation. Orbitals of like energies are listed together. Atoms beyond Ne have that basis uncontracted, and SBKJC core potentials, after Huo and Kim (Chem. Phys. Lett. 319, 576). Ionisation from those cores is left out.", "on_G₀W₀'s_levels": "The same sum, on ωB97X-D3(BJ)'s orbitals in that basis, with their binding energies from PySCF's G₀W₀ (density-fitted, by analytic continuation), and with no level moved. Each estimates a band of the photoelectron spectrum, without spin–orbit coupling, though beyond about 20 eV a real band often breaks up into satellites. Levels that DFT puts deeper than 40 eV only keep DFT's energies, and are marked so. A level's make-up is Löwdin's, in the free atoms' orbitals. Each spin has levels of its own, which only roughly stand for the ion's multiplets.", "dipole_and_polarisability": "ωB97M-V without its VV10 term, in PySCF, with all electrons in x2c-TZVPPall and diffuse functions. The polarisability is the electronic part alone, from the dipole in small static fields."}, "checks_against_measurements": ["On 1 measured peak cross section of a transition metal's compound, BEB on Hartree–Fock's levels is off by 0.30 Å² (2.0%), but that is too few to judge. BEB on G₀W₀'s levels is off by 9.7%.", "The rates, and the cross sections away from the peak, aren't checked.", "On 23 measured first photoelectron bands of transition metals' compounds (mostly closed shells), G₀W₀ is off by a mean of 0.25 eV (2.6%) and at most 0.7 eV, which passes the limit of 5% that was set beforehand. Their deeper levels aren't checked.", "On 16 measured polarisabilities (of hydrides, halides, three metallocenes and OsO4), ωB97M-V is off by a mean of 0.31 Å³ (3.6%), which passes the limit of 6% that was set beforehand, as do its trends. It had no case like this one, so this counts as unchecked."], "doubts": ["Some of these results are doubtful; see the notes after them."], "vertical_ionisation_energy_eV": {"ωB97M-V": 8.28, "PBE0-D3(BJ)": 8.42, "r²SCAN-D4": 8.55, "B2GP-PLYP-D3(BJ)": 8.32, "CCSD(T)": 8.3}, "Hartree–Fock_orbitals_[binding_eV,kinetic_eV,electrons]": [[7.8, 19.2, 1, "moved to the ionisation energy"], [11.2, 30.7, 2], [11.4, 22.2, 2], [12.6, 25.2, 1], [12.8, 26.0, 1], [14.7, 145.3, 2], [15.9, 140.6, 2], [27.7, 15.2, 2], [55.3, 82.8, 2], [57.0, 82.6, 1], [66.9, 84.1, 3], [91.8, 45.3, 1], [101.1, 45.8, 1]], "BEB_cross_section_Å²": {"10 eV": 0.244, "12 eV": 0.658, "15 eV": 1.83, "20 eV": 3.58, "30 eV": 5.57, "50 eV": 6.94, "70 eV": 7.1, "100 eV": 6.8, "200 eV": 5.39, "500 eV": 3.22, "1000 eV": 1.98}, "its_peak": {"eV": 66, "Å²": 7.1}, "BEB_rate_coefficient_for_Maxwellian_electrons_m³_per_s": {"kT = 2 eV": {"with_the_methods'_highest_and_lowest_ionisation_energies": [3.3e-16]}, "kT = 3 eV": {"with_the_methods'_highest_and_lowest_ionisation_energies": [2.3e-15]}, "kT = 5 eV": {"with_the_methods'_highest_and_lowest_ionisation_energies": [1.3e-14]}, "kT = 10 eV": {"with_the_methods'_highest_and_lowest_ionisation_energies": [5.8e-14]}}, "on_G₀W₀'s_levels": {"G₀W₀_levels_[binding_eV,kinetic_eV,electrons,make-up]": [[8.1, 78.6, 1, "54% Cr 3d, 38% Cr 4s"], [8.7, 106.3, 2, "61% Cr 3d, 36% Cl 3p"], [9.2, 137.0, 2, "98% Cr 3d"], [10.4, 22.7, 2, "96% Cl 3p"], [10.9, 54.5, 2, "63% Cl 3p, 37% Cr 3d"], [11.3, 26.2, 1, "91% Cl 3p"], [11.5, 37.3, 1, "80% Cl 3p"], [22.9, 15.5, 2, "94% Cl 3s"], [48.4, 81.7, 3, "100% Cr 3p", "DFT's"], [53.9, 83.0, 3, "100% Cr 3p", "DFT's"], [78.5, 44.8, 1, "100% Cr 3s", "DFT's"], [83.6, 45.3, 1, "100% Cr 3s", "DFT's"]], "BEB_cross_section_Å²": {"10 eV": 0.248, "12 eV": 1.0, "15 eV": 2.46, "20 eV": 4.32, "30 eV": 6.56, "50 eV": 8.2, "70 eV": 8.53, "100 eV": 8.31, "200 eV": 6.76, "500 eV": 4.11, "1000 eV": 2.53}, "its_peak": {"eV": 72, "Å²": 8.53}, "BEB_rate_coefficient_for_Maxwellian_electrons_m³_per_s": {"kT = 2 eV": 4.8e-16, "kT = 3 eV": 3.2e-15, "kT = 5 eV": 1.7e-14, "kT = 10 eV": 7.2e-14}, "agreement": "Its first level, at 8.13 eV, is 2% below ωB97M-V's vertical ionisation energy without its spin–orbit shift. Its peak is 20% above that on Hartree–Fock's levels, and its rate at kT = 3 eV is 29% above theirs."}, "in_ωB97M-V": {"dipole_moment_D": 5.62, "mean_polarisability_Å³": 8.72}, "atoms_in_ωB97X-D3(BJ)_Å": "Cr 0.000 0.000 0.000; Cl -2.205 0.074 -0.208", "notes_on_the_results": {"doubts": ["Hartree–Fock's electronic state is only partly like DFT's, so the sum on its levels is rougher than usual."]}, "run_times": ["ωB97X-D3(BJ) relaxations of a neutral species, with its vibrations, and its single points in four functionals and with spin–orbit coupling, and its ions at that structure, its Hartree–Fock orbitals and its dipole in small fields, in PySCF (2 atoms): 169 s on 4 vCPUs (AMD EPYC).", "ωB97X-D3(BJ) single points of a neutral and its cation, with the neutral's Hartree–Fock orbitals and G0W0 levels, in PySCF (2 atoms): 27 s on 4 vCPUs (AMD EPYC)."]}